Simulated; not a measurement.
{"formula": "Y0.75Bi0.25F3", "space_group": "Pnma", "property": "random alloy", "of": {"alloy": "Y1-xBixF3", "x": 0.25}, "method": {"name": "r²SCAN on a special quasirandom cell of 128 atoms, at 0 K and without the entropy of mixing; the gap is HSE06's without spin–orbit coupling, self-consistent on one k-point, plus what a dense mesh adds in the end members, and with degenerate band edges averaged", "program": "The DFT code, and icet 4.0 for the arrangement", "known_error": "In our tests on 56 compounds of Tl, Pb or Bi, HSE06 without spin–orbit coupling missed the measured gap by 0.5 eV on average, and was usually too wide."}, "notes": ["The distances are means over each shared site's 9 nearest atoms.", "The formation energy is relative to hcp Y (ferromagnetic in r²SCAN, unlike the real metal; the moments lower that metal by about 40 meV per Y atom), rhombohedral Bi and F₂ molecules.", "Coordinates of k are in the reciprocal axes of the conventional cell."], "values": {"band_gap_eV": 7.17, "band_gap_with_spin_orbit_eV": null, "gap_type": null, "bowing_at_this_x_eV": null, "end_members_gaps_in_this_structure_eV": {"YF3": 10.26, "BiF3": 6.65}, "mixing_energy_meV_per_atom": 4.9, "interaction_parameter_eV_per_shared_site": 0.105, "formation_energy_eV_per_atom": -4.013, "density_g_per_cm3": 5.92, "volume_Å3_per_atom": 12.33, "volume_above_vegards_law_percent": 0.0, "mean_nearest_neighbour_distances_Å": {"Y–F": 2.33, "Bi–F": 2.4}}, "structure": {"cell": {"a": 6.454, "b": 6.938, "c": 4.406}, "sites": [[{"Y": 0.75, "Bi": 0.25}, "4c", 0.1318, 0.25, 0.0606], ["F", "4c", 0.478, 0.25, 0.9133], ["F", "8d", 0.1651, 0.5638, 0.8814]], "relaxed_in": "r²SCAN", "starting_structure": "one between the relaxed YF3 and BiF3, both begun in the structure of YF3, which is a measured one from the Crystallography Open Database"}, "ground_state": {"method": "r²SCAN", "program": "dft", "energy_above_hull_meV_per_atom": 5}, "notes_on_the_results": {"notes": ["The valence top has only 20% of its weight at Γ and the conduction bottom has only 16% of its weight near k = (0.25, 0.5, 0.49), unlike an end member's, so the gap counts as neither direct nor indirect. It may be narrower in a larger cell.", "The gap with spin–orbit coupling has no value, since the conduction bottom's levels lie 0.07 eV apart in this cell, and the coupling moves them differently. Taken as it stands, the coupling's change of −1.17 eV would give 6.00 eV.", "The bowing has no value, since a band edge is unlike the end members'. Taken as they stand, the gaps would give 12.84 eV.", "That figure is of the gap from Γ to near k = (0.25, 0.5, 0.49), which is 10.51 eV in YF3 and 6.78 in BiF3.", "The structure is the supercell's average, in YF3's symmetry, and the atoms lie up to 0.12 Å from its sites. A learned potential took the relaxation's first steps, and DFT finished it."]}, "run_times": {"this_property": ["r²SCAN single point, 2 runs (16 atoms): 6 s (48 k-points, spin-polarised) and 17 s (192 k-points) on 4 vCPUs.", "r²SCAN relaxation (16 atoms, 48 k-points, 5 steps): 7 s on 4 vCPUs (AMD EPYC).", "r²SCAN single point with band energies (16 atoms, 48 k-points, bands at 87 k-points): 6 s on 16 vCPUs (AMD EPYC).", "r²SCAN single point with band energies, 2 runs (16 atoms, 48 k-points): 6 s (bands at 22 k-points) and 7 s (bands at 10 k-points) on 4 vCPUs.", "The learned potential PET-MAD, first guess at the structure, which DFT may not use (16 atoms): 20 s on 4 vCPUs (AMD EPYC).", "r²SCAN single point, 5 runs (16 atoms): from 7 s (64 k-points) to 24 s (200 k-points) on 4 vCPUs, summing to 74 s.", "r²SCAN relaxation, 3 runs (16 atoms): from 10 s (45 k-points, 2 steps) to 31 s (48 k-points, 11 steps) on 4 vCPUs (Intel Xeon), summing to 65 s.", "r²SCAN relaxation (128 atoms, 2×2×2 k-mesh, 6 steps): 2.2 min on 16 vCPUs (Intel Xeon).", "r²SCAN single point with band energies, 2 runs: 12 s (16 atoms, 48 k-points, bands at 86 k-points) and 2.1 min (128 atoms, 1 k-point, bands at 12 k-points) on 16 vCPUs (Intel Xeon).", "r²SCAN single point with band energies, 6 runs (16 atoms): from 4 s (8 k-points, bands at 5 k-points) to 19 s (48 k-points, bands at 40 k-points) on 4 vCPUs, summing to 70 s.", "The learned potential PET-MAD, relaxations of the shaken end members, with the choice of their supercell (128 atoms): 95 s on 4 vCPUs (AMD EPYC).", "HSE06 single point with band energies, 4 runs (16 atoms, bands at 5 k-points): from 19 s (8 k-points) to 31 s (45 k-points) on 16 vCPUs (Intel Xeon), summing to 1.7 min.", "icet and the learned potential PET-MAD, search for a special quasirandom structure, and its relaxation to start DFT from (128 atoms): 2.2 min on 4 vCPUs (AMD EPYC).", "r²SCAN+SOC single point with band energies, 2 runs (16 atoms, 8 k-points, bands at 5 k-points): 11 to 20 s each on 4 vCPUs.", "r²SCAN+SOC single point with band energies (128 atoms, 1 k-point, bands at 2 k-points): 3.8 min on 16 vCPUs (Intel Xeon).", "HSE06 single point with unfolded bands (128 atoms, 1 k-point, bands at 5 k-points): 66 min on 16 vCPUs (Intel Xeon).", "Together these used 21 vCPU-hours.", "Its runs, timed or not, include those on its pure end members."]}}